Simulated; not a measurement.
{"formula": "La2CuScS5", "space_group": "Cmc2_1", "property": "refractive index and optical absorption", "method": {"name": "r²SCAN by independent particles, moved to HSE06's gap, without excitons, local fields, phonons or spin–orbit coupling", "program": "dft", "known_error": "In our tests on 54 crystals with direct gaps over 1.2 eV, it missed the refractive index measured below the gap by 3% on average, while Abbe numbers were about a quarter too high, and absorption near the edge was often only half the measured."}, "notes": ["The onsets share the error of HSE06's gap. In our tests on 80 compounds of Cu or Ag, HSE06 missed the measured gap by 0.35 eV on average, and was usually too narrow.", "The remaining notes are on the crystal's structure and ground state.", "r²SCAN puts Cu's and Ag's filled d levels too high, so such a compound's gap is typically 0.6 to 1.1 eV too narrow, and can close."], "caution": "Some of these results are doubtful; see the notes after them.", "values": {"refractive_index_at_long_wavelengths": 2.87, "electronic_permittivity": 8.21, "refractive_index_at_589_nm": 2.89, "refractive_index_at_589_nm_by_polarisation": {"along a": 2.77, "along b": 3.04, "along c": 2.85}, "birefringence_at_long_wavelengths": 0.053, "birefringence_at_589_nm": 0.271, "abbe_number": null, "onset_of_direct_absorption_at_1_per_μm_eV": 1.3, "onset_above_band_gap_eV": 0.4, "onset_of_direct_absorption_at_10_per_μm_eV": 1.44, "direct_absorption_at_589_nm_per_μm": 5.5, "efficiency_of_an_ideal_solar_cell_0.5_μm_thick_by_direct_absorption_percent": 21.5}, "structure": {"cell": {"a": 3.921, "b": 16.68, "c": 11.655}, "sites": [["La", "4a", 0, 0.1113, 0], ["La", "4a", 0, 0.126, 0.3768], ["Cu", "4a", 0, 0.4381, 0.2381], ["Sc", "4a", 0, 0.1936, 0.6765], ["S", "4a", 0, 0.0477, 0.6367], ["S", "4a", 0, 0.2897, 0.0259], ["S", "4a", 0, 0.3086, 0.3278], ["S", "4a", 0, 0.3511, 0.6846], ["S", "4a", 0, 0.4984, 0.9104]], "relaxed_in": "r²SCAN", "starting_structure": "a calculated one from the Alexandria database"}, "ground_state": {"method": "r²SCAN", "program": "dft", "energy_above_hull_meV_per_atom": 16, "magnetic_order": "none"}, "notes_on_the_results": {"notes": ["Every transition is moved up by 0.55 eV, which makes the least direct gap 1.04 eV, as in HSE06. The band gap in HSE06 is 0.90 eV, and without phonons nothing is absorbed between the two.", "The transition across r²SCAN's least direct gap, at Γ, is forbidden or nearly so: its Kane energy 2|p|²/m is under 0.01 eV. The first transition at that point whose mean Kane energy is 1 eV or more lies 2.73 eV higher.", "The polarisations' onsets lie close together: their spread, from where one reaches 1 per μm to where all do, is 0.05 eV.", "Up to 8 eV, the mean ε₂, smoothed by 0.1 eV, has peaks of 3.0 at 1.5 eV, 6.7 at 3.3 eV and 8.6 at 6.5 eV.", "Light of 589 nm lies above the direct gap, so the index there is the real part of a complex one, which we haven't tested and which can change fast with the wavelength. The mean index rises by 0.2634 from 656 to 486 nm, for an Abbe number of 7.2, which doesn't count, since the crystal absorbs at or near those wavelengths.", "Sunlight (AM1.5G) offers 52.1 mA/cm² above the band gap of 0.90 eV, of which a film 500 nm thick on a mirror, with no reflection at its front, absorbs 38.6 by direct transitions. With only the radiative loss of a perfect absorber with that gap, a film's efficiency would be 21.5%. That is as uncertain as the absorption near the edge.", "The shift exceeds the gap that it corrects, so the strength of the absorption near the edge is uncertain. r²SCAN misplaces the f levels of La, so the transitions from or to them are unreliable.", "The remaining notes are on the crystal's structure and ground state.", "The crystal lies 16 meV per atom above another structure of this formula, one built by analogy with a form of La₂BiCuS₅, in space group Pnma."]}, "run_times": {"this_property": ["HSE06 single point with band energies (18 atoms, 81 k-points, bands at 3 k-points): 42 s on 32 vCPUs (AMD EPYC).", "HSE06 single point (18 atoms, 81 k-points): 32 s on 32 vCPUs (AMD EPYC).", "r²SCAN single point with independent-particle optics (18 atoms, 120 k-points, 60-point k-mesh for the optics, 213 bands, k·p interpolation between the k-points): 3.8 min on 4 vCPUs (AMD EPYC).", "r²SCAN single point with independent-particle optics (18 atoms, 120 k-points, 1 k-point for the optics, 81 empty bands): 84 s on 4 vCPUs (AMD EPYC).", "Together these used 60 vCPU-minutes."]}}